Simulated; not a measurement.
{"material": "amorphous Y₀.₉Ge₀.₁O₁.₅₅ on SiGe₃", "family": "amorphous insulators on silicon, germanium and other cubic channels", "design": {"channel": "SiGe3", "host": "Y", "guest": "Ge", "share": 0.1, "nitrogen": 0}, "what": "one cell of amorphous Y₀.₉Ge₀.₁O₁.₅₅", "formula": "Y36Ge4O62", "method": "Quenched from the melt with the learned potential PET-MAD, which also gave the vibrations, and relaxed with its cell in r²SCAN (our DFT code). The gap with vibrations is from one snapshot, so its difference from the gap at rest is noisy. A gap is at Γ. It passes over one filled level for every 20 anions, and up to as many empty ones that are spread over fewer than ten atoms. The optical permittivity is from r²SCAN in VASP.", "check_against_measurements": {"summary": "This method failed its check, against internal photoemission from one group on 12 channels and photoemission from seven groups on silicon. Between channels, a change in the insulator's conduction edge over the channel's valence edge was 0.68 eV off (root mean square), where 0.5 was allowed and predicting no change gives 0.70. A change of insulator was 0.69 eV off for electrons, against 0.64, and 0.87 for holes, against 0.92. Without silica, both were about twice as far off as predicting no change. Against internal photoemission, the conduction edges of insulators other than silica lay 0.5 eV too low on silicon, on average, and 0.5 eV too high on germanium. Barriers for holes were 0.7 eV too high on average, and Al₂O₃'s and HfO₂'s on silicon 0.9 to 2.3 eV too high. Nine of the alloy channels weren't compared, SiGe among them. The channel's gap, which the barrier for electrons subtracts, is unchecked, as are the density, the permittivity and the bonds.", "properties": {}}, "caveats": ["By our own rule, a cell is partly crystallised if its cations' strongest Bragg peak is over half a perfect crystal's. Glassy ones have 0.15 to 0.4 of it, and some lie between.", "The hybrid's gaps of these glasses can miss those of real films by about 2 eV either way. Silica's is 9.9 eV against a measured 8.9 (Afanas'ev and Stesmans, 2000)."], "quench_ps": 14.1, "partly_crystallised": false, "density_g_cm3": 4.925, "optical_permittivity_zz": 3.712, "gap_ev": {"r2scan": 3.914, "hse06": 4.922, "dielectric_dependent_pbe0": 5.835, "dielectric_dependent_pbe0_with_vibrations": 5.563}, "cations": {"Ge": {"anions_around": 4.25, "median_bond_angstrom": 1.773}, "Y": {"anions_around": 6.25, "median_bond_angstrom": 2.281}}, "largest_force_left_ev_angstrom": 0.02, "structure_from_learned_potential": {"lattice_angstrom": [[11.48, 0.0, 0.0], [0.0, 11.48, 0.0], [0.0, 0.0, 11.48]], "sites_fractional": [["O", 0.7077, 0.5549, 0.697], ["O", 0.9532, 0.6539, 0.1781], ["Y", 0.816, 0.2562, 0.1537], ["O", 0.9881, 0.2103, 0.4832], ["Y", 0.0289, 0.332, 0.9561], ["Y", 0.0488, 0.7863, 0.0524], ["O", 0.6277, 0.2725, 0.1102], ["Y", 0.8803, 0.5544, 0.6039], ["O", 0.7025, 0.9133, 0.8419], ["O", 0.9389, 0.6759, 0.9304], ["Y", 0.8927, 0.781, 0.3124], ["O", 0.7236, 0.0445, 0.6], ["Y", 0.2878, 0.6029, 0.0703], ["O", 0.2176, 0.7758, 0.1587], ["O", 0.1366, 0.4844, 0.0233], ["Y", 0.0354, 0.2891, 0.6722], ["Y", 0.6529, 0.7402, 0.4723], ["Y", 0.3884, 0.705, 0.6043], ["O", 0.5577, 0.3923, 0.387], ["Y", 0.8652, 0.0892, 0.8414], ["O", 0.6864, 0.5469, 0.1838], ["Y", 0.5636, 0.7414, 0.1792], ["Y", 0.2759, 0.216, 0.1909], ["Ge", 0.0135, 0.2736, 0.3468], ["O", 0.3834, 0.151, 0.3642], ["O", 0.8121, 0.6193, 0.4356], ["O", 0.0445, 0.1791, 0.8285], ["O", 0.6995, 0.7967, 0.3001], ["O", 0.7275, 0.2309, 0.3304], ["O", 0.5537, 0.3396, 0.7247], ["Y", 0.3056, 0.1867, 0.5422], ["O", 0.194, 0.7107, 0.9399], ["O", 0.8545, 0.2261, 0.6939], ["Y", 0.7921, 0.2026, 0.5098], ["O", 0.4534, 0.5493, 0.6955], ["O", 0.9431, 0.954, 0.6852], ["O", 0.2113, 0.9691, 0.9852], ["O", 0.2443, 0.9808, 0.7405], ["O", 0.7682, 0.8065, 0.6149], ["O", 0.9566, 0.9272, 0.9357], ["Y", 0.5437, 0.4485, 0.086], ["Y", 0.3329, 0.9378, 0.1371], ["Y", 0.3739, 0.3892, 0.7897], ["Ge", 0.573, 0.8533, 0.9146], ["O", 0.4382, 0.105, 0.1339], ["O", 0.4293, 0.8497, 0.2822], ["O", 0.9722, 0.1595, 0.2497], ["Y", 0.0579, 0.0072, 0.3587], ["O", 0.3238, 0.3832, 0.5122], ["Y", 0.5713, 0.4543, 0.5759], ["Y", 0.2188, 0.7342, 0.3439], ["O", 0.682, 0.4731, 0.9379], ["O", 0.9674, 0.4311, 0.7892], ["O", 0.288, 0.8293, 0.4945], ["O", 0.2326, 0.7443, 0.7135], ["O", 0.4539, 0.0841, 0.5867], ["O", 0.2644, 0.5993, 0.4851], ["O", 0.1867, 0.0419, 0.4962], ["Y", 0.3907, 0.4914, 0.3446], ["Y", 0.565, 0.977, 0.6879], ["O", 0.7, 0.1835, 0.8765], ["O", 0.519, 0.8519, 0.551], ["O", 0.9061, 0.1734, 0.0137], ["Ge", 0.2103, 0.4784, 0.5619], ["O", 0.4096, 0.3562, 0.2021], ["O", 0.2181, 0.491, 0.7149], ["Y", 0.8689, 0.8043, 0.8093], ["O", 0.4267, 0.5143, 0.9432], ["Y", 0.4028, 0.962, 0.4367], ["Y", 0.142, 0.8831, 0.6132], ["O", 0.6568, 0.7269, 0.9795], ["Y", 0.7316, 0.3476, 0.79], ["O", 0.2215, 0.5593, 0.2534], ["O", 0.061, 0.4479, 0.5412], ["O", 0.0614, 0.8137, 0.4129], ["O", 0.8757, 0.9624, 0.4343], ["Y", 0.5341, 0.1565, 0.9717], ["O", 0.4496, 0.5944, 0.185], ["O", 0.2337, 0.2558, 0.706], ["Y", 0.0981, 0.6068, 0.8119], ["O", 0.3838, 0.2425, 0.9094], ["Y", 0.8117, 0.5777, 0.0388], ["O", 0.9039, 0.4126, 0.0778], ["O", 0.1924, 0.0423, 0.2246], ["O", 0.4902, 0.9903, 0.8773], ["O", 0.4601, 0.8264, 0.0282], ["O", 0.5158, 0.6116, 0.4642], ["Y", 0.3049, 0.8477, 0.8589], ["Y", 0.5737, 0.5991, 0.833], ["Y", 0.2298, 0.1302, 0.8584], ["Y", 0.7395, 0.4583, 0.3497], ["O", 0.9162, 0.3867, 0.3083], ["Ge", 0.8342, 0.9386, 0.5775], ["O", 0.4973, 0.7801, 0.792], ["O", 0.9816, 0.9076, 0.1945], ["O", 0.1477, 0.3257, 0.3015], ["O", 0.1579, 0.2143, 0.039], ["Y", 0.5377, 0.2266, 0.2807], ["Y", 0.0549, 0.4899, 0.1992], ["O", 0.7602, 0.3909, 0.5376], ["Y", 0.0465, 0.0558, 0.0761], ["O", 0.9801, 0.6922, 0.6906]]}, "structure_after_r2scan": {"lattice_angstrom": [[11.17, -0.17, 0.033], [-0.17, 11.657, -0.008], [0.033, -0.008, 11.612]], "sites_fractional": [["O", 0.7089, 0.5544, 0.6942], ["O", 0.9568, 0.6488, 0.1737], ["Y", 0.8151, 0.251, 0.1597], ["O", 0.991, 0.2153, 0.4873], ["Y", 0.0281, 0.3272, 0.9617], ["Y", 0.0554, 0.7877, 0.0491], ["O", 0.628, 0.2768, 0.1113], ["Y", 0.8818, 0.5593, 0.5989], ["O", 0.7054, 0.938, 0.8416], ["O", 0.9461, 0.6768, 0.9282], ["Y", 0.8969, 0.7726, 0.3085], ["O", 0.7253, 0.0476, 0.5981], ["Y", 0.288, 0.5999, 0.0678], ["O", 0.2243, 0.7717, 0.1537], ["O", 0.1388, 0.4768, 0.0285], ["Y", 0.0365, 0.2987, 0.6792], ["Y", 0.6575, 0.7483, 0.4771], ["Y", 0.3895, 0.7067, 0.6033], ["O", 0.5584, 0.3974, 0.3831], ["Y", 0.8585, 0.0918, 0.8405], ["O", 0.689, 0.554, 0.179], ["Y", 0.56, 0.7417, 0.1944], ["Y", 0.273, 0.2112, 0.1892], ["Ge", 0.0146, 0.271, 0.3491], ["O", 0.3817, 0.1524, 0.3676], ["O", 0.8145, 0.6249, 0.4348], ["O", 0.0414, 0.1843, 0.83], ["O", 0.7009, 0.7985, 0.3046], ["O", 0.7237, 0.2219, 0.3338], ["O", 0.5516, 0.3435, 0.7178], ["Y", 0.3017, 0.1859, 0.5418], ["O", 0.2006, 0.7069, 0.9378], ["O", 0.8517, 0.2329, 0.6931], ["Y", 0.7887, 0.2116, 0.5131], ["O", 0.4498, 0.5511, 0.6929], ["O", 0.9434, 0.9576, 0.6909], ["O", 0.2091, 0.9606, 0.987], ["O", 0.2337, 0.9754, 0.7416], ["O", 0.7593, 0.8118, 0.6295], ["O", 0.954, 0.9268, 0.939], ["Y", 0.5431, 0.4483, 0.084], ["Y", 0.3361, 0.937, 0.1345], ["Y", 0.3732, 0.3869, 0.7887], ["Ge", 0.5824, 0.8574, 0.9097], ["O", 0.438, 0.1062, 0.1357], ["O", 0.4196, 0.8464, 0.2867], ["O", 0.9744, 0.1552, 0.2556], ["Y", 0.0581, 0.0001, 0.3575], ["O", 0.3171, 0.3827, 0.5115], ["Y", 0.5702, 0.4594, 0.5733], ["Y", 0.2305, 0.7346, 0.3393], ["O", 0.6801, 0.4761, 0.9348], ["O", 0.9612, 0.4301, 0.8], ["O", 0.2864, 0.8258, 0.4984], ["O", 0.2315, 0.7405, 0.7131], ["O", 0.4492, 0.0836, 0.5885], ["O", 0.2644, 0.5988, 0.4849], ["O", 0.19, 0.0329, 0.4934], ["Y", 0.3847, 0.4864, 0.3417], ["Y", 0.5614, 0.9805, 0.6881], ["O", 0.698, 0.1933, 0.8758], ["O", 0.519, 0.8573, 0.5506], ["O", 0.9002, 0.167, 0.0185], ["Ge", 0.2081, 0.4802, 0.5619], ["O", 0.406, 0.3555, 0.2016], ["O", 0.2087, 0.4811, 0.7144], ["Y", 0.8603, 0.8045, 0.8176], ["O", 0.4265, 0.5145, 0.9425], ["Y", 0.3972, 0.9647, 0.4401], ["Y", 0.1346, 0.8721, 0.6125], ["O", 0.685, 0.7343, 0.9374], ["Y", 0.734, 0.3544, 0.7896], ["O", 0.2208, 0.561, 0.2545], ["O", 0.0532, 0.4534, 0.5427], ["O", 0.0671, 0.8087, 0.4029], ["O", 0.8784, 0.9419, 0.442], ["Y", 0.5336, 0.1548, 0.9722], ["O", 0.4489, 0.5907, 0.1845], ["O", 0.2367, 0.2512, 0.708], ["Y", 0.0968, 0.6096, 0.8094], ["O", 0.3853, 0.2412, 0.9082], ["Y", 0.8193, 0.5726, 0.0335], ["O", 0.9011, 0.4075, 0.0816], ["O", 0.1954, 0.0354, 0.2234], ["O", 0.4819, 0.9876, 0.8779], ["O", 0.4935, 0.8328, 0.0392], ["O", 0.5196, 0.6165, 0.4618], ["Y", 0.3043, 0.85, 0.8539], ["Y", 0.5755, 0.6016, 0.8298], ["Y", 0.2262, 0.1259, 0.8567], ["Y", 0.741, 0.4674, 0.3462], ["O", 0.9149, 0.3803, 0.3095], ["Ge", 0.8334, 0.94, 0.5848], ["O", 0.4975, 0.7837, 0.7931], ["O", 0.9804, 0.9029, 0.1929], ["O", 0.1515, 0.3258, 0.3002], ["O", 0.1569, 0.2058, 0.0375], ["Y", 0.5359, 0.2298, 0.2809], ["Y", 0.0537, 0.487, 0.201], ["O", 0.7621, 0.3986, 0.5306], ["Y", 0.0389, 0.0498, 0.0772], ["O", 0.9802, 0.6989, 0.6898]]}, "run_times": ["r²SCAN and HSE06 on the channel's crystal in our DFT code (8 atoms): 227 s on 16 vCPUs (AMD EPYC).", "melt, quench and vibrations of the glass with PET-MAD, 6 runs (102 atoms): 1,871 to 2,414 s each on 4 vCPUs (AMD EPYC).", "r²SCAN relaxation of the glass in our DFT code, 6 runs (102 atoms): 98 to 624 s each on 16 vCPUs (AMD EPYC, Intel Xeon).", "levels of the glass in our DFT code, once with HSE06 and twice with dielectric-dependent PBE0, 6 runs (102 atoms): 243 to 531 s each on 16 vCPUs (AMD EPYC, Intel Xeon).", "melt and quench of the insulator on the channel with PET-MAD, 10 runs (224 atoms): 868 to 2,345 s each on 16 vCPUs (AMD EPYC).", "r²SCAN relaxation of the stack in our DFT code, 10 runs (224 atoms): 247 to 515 s each on 16 vCPUs (AMD EPYC, Intel Xeon)."]}